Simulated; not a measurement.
{"material": "Pt on GaN(000-1)", "family": "contacts to nitride semiconductors", "design": {"semiconductor": "GaN", "face": "(000-1)", "contact": "Pt"}, "name": "Pt on GaN(000-1)", "semiconductor": "GaN", "semiconductor_face": "(000-1)", "contact": "Pt", "contact_structure": "fcc", "contact_space_group": "Fm-3m", "spin": "none, so any magnetic order is left out", "terminating_element": null, "segregated_element": null, "method": "Periodic cells of alternating semiconductor and contact, each with two interfaces and its own orientation of the contact, which takes the strain. The learned potential PET-MAD chose each cell's endings and arrangement. Our DFT code then relaxed all but the semiconductor's middle in r²SCAN (PAW, 480 eV). A barrier joins r²SCAN's Fermi level to the bulk's HSE06 band edges through the electrostatic potential in that middle, with spin–orbit coupling in the valence edge. It is the named face's, and the interface energy is the mean of that face's and the opposite one's. The interface energy is against the bulk semiconductor and the strained contact, whose strain energy is the learned potential's, at the chemical potentials given, which are in the middle of any range that is left free, and against the pure element for any added atoms. That with no reservoir has each cell at the potentials that favour it least, of those that the two crystals allow. A relaxation has settled once its forces are under 0.12 eV/Å and the next step promises under 0.03 eV, or once they are under 0.35 eV/Å and two steps have gained under 0.03 eV.", "check_against_measurements": {"summary": "This method failed its comparison with measurements on such contacts. Against published electron barriers of 13 contacts on GaN and AlN, it was 1.16 eV off (root mean square), though studies of n-type and p-type layers differ by more than that among themselves. Within one study, the difference between two contacts was 1.00 eV off, which is worse than the 0.42 eV of predicting none. AlGaN₂, BN, most compounds and interface energies are unchecked. That comparison came before the search was made to favour stoichiometric faces, and a rerun of most of its cases was still worse than predicting none. The calculated gaps of GaN and AlN are 3.15 and 5.61 eV, against a measured 3.43 (Liu et al., MRS Proceedings) and 6.02 (Physical Review B 82, 075208, 2010). So these values are this method's, and aren't known to be a real contact's.", "properties": {}}, "notes": ["on this polar face the barrier is rough, as the potential's slope in the semiconductor's middle is followed in a straight line to the face", "every interface is clean and at 0 K; the search lets the outer 3 to 4 Å of each crystal mix, which for a reactive metal can take up most or all of the contact, as that may be only 11 Å thick", "the search is short and can miss the lowest arrangement, and the barriers have no image lowering or band bending", "the k-mesh is shifted to leave out the zone's centre, so states at a band's very edge aren't sampled; a negative barrier means that the Fermi level lies in the band, and its size is rough", "VASP supplied the band edges' small steps from the k-mesh to the true extrema, and the spin–orbit shift", "in choosing the cells, any more or less N than a stoichiometric face has was priced at whichever end of the semiconductor's range of chemical potentials favours it least", "the search could add or remove outer atoms, so the element that meets the contact needn't be the one that usually ends this face"], "caution": "Some of these results are doubtful; see the notes after them.", "electron_barrier_eV": 0.88, "hole_barrier_eV": 2.28, "hse06_band_gap_eV": 3.15, "interface_energy_J_per_m2": -0.03, "interface_energy_with_no_reservoir_J_per_m2": 0.7, "values_are": "means over the cells", "cells_without_a_result": 0, "barrier_standard_error_eV": 0.19, "barrier_standard_error_is": "from the 0.27 eV by which such a contact's cells usually scatter", "chemical_potentials_against_the_elements_eV": {"Ga": -0.65, "N": -0.65, "Pt": 0.0}, "cells": [{"contact_face": "(111)", "contact_strains_percent": [-0.9, -0.9], "area_angstrom2": 26.4, "formula": "Ga28N24Pt23", "electron_barrier_eV": 1.04, "hole_barrier_eV": 2.12, "interface_energy_J_per_m2": -0.28, "rough_electron_barrier_at_the_opposite_face_eV": 1.84, "k_mesh": [6, 6, 1], "largest_force_eV_per_angstrom": 0.07, "relaxation_settled": true, "thickest_mixed_layer_angstrom": 2.3, "contact_atoms": 23, "contact_atoms_over_3.6_angstrom_from_the_semiconductors": 10, "structure_from_the_learned_potential": {"lattice_angstrom": [[4.783, 2.761, 0.0], [-4.783, 2.761, 0.0], [-1.043, -2.148, 36.973]], "species": ["Pt", "Pt", "Pt", "Pt", "Ga", "Pt", "Pt", "Pt", "Ga", "Ga", "Ga", "N", "N", "N", "Ga", "Ga", "Ga", "N", "N", "N", "Ga", "Ga", "Ga", "N", "N", "N", "Ga", "Ga", "Ga", "N", "N", "N", "Ga", "Ga", "Ga", "N", "N", "N", "Ga", "Ga", "Ga", "N", "N", "N", "Ga", "Ga", "Ga", "N", "N", "N", "Ga", "Ga", "Ga", "N", "N", "N", "Ga", "Ga", "Pt", "Pt", "Pt", "Pt", "Ga", "Pt", "Pt", "Pt", "Pt", "Pt", "Pt", "Pt", "Pt", "Pt", "Pt", "Pt", "Pt"], "cartesian_positions_angstrom": [[3.182, 3.688, -15.556], [0.806, 5.048, -15.56], [0.77, 2.304, -15.564], [-1.59, 3.706, -15.557], [-3.191, 3.679, -13.426], [1.601, 3.438, -13.125], [4.187, 2.426, -13.12], [-1.01, 2.409, -13.124], [4.751, 2.739, -10.721], [1.597, 2.796, -10.722], [-1.559, 2.738, -10.72], [1.595, 0.917, -10.132], [0.002, 3.677, -10.018], [3.19, 3.678, -10.015], [1.596, 0.917, -8.138], [0.001, 3.679, -8.081], [3.188, 3.678, -8.079], [0.01, 0.003, -7.46], [-1.603, 2.762, -7.461], [1.593, 2.747, -7.46], [-1.598, 2.764, -5.509], [0.005, 0.001, -5.508], [1.595, 2.755, -5.508], [-3.189, 3.68, -4.864], [3.189, 3.681, -4.872], [0.0, 3.68, -4.872], [-3.188, 3.682, -2.917], [3.188, 3.682, -2.917], [0.0, 3.682, -2.917], [-1.594, 2.761, -2.277], [0.0, 0.0, -2.277], [1.594, 2.761, -2.277], [-1.594, 2.761, -0.32], [0.0, 0.0, -0.32], [1.594, 2.761, -0.32], [-3.188, 3.682, 0.32], [3.188, 3.682, 0.32], [0.0, 3.682, 0.32], [-3.188, 3.682, 2.277], [3.188, 3.682, 2.277], [0.0, 3.682, 2.277], [-1.594, 2.761, 2.917], [0.0, 0.0, 2.917], [1.594, 2.761, 2.917], [-1.59, 2.766, 4.861], [0.0, -0.0, 4.862], [1.593, 2.767, 4.868], [-3.189, 3.679, 5.501], [3.194, 3.688, 5.504], [-0.004, 3.687, 5.528], [1.589, 0.94, 7.443], [3.172, 3.684, 7.449], [0.006, 3.682, 7.485], [1.587, 2.765, 8.054], [0.006, 0.015, 8.107], [-1.604, 2.759, 8.109], [-1.8, 2.86, 10.019], [-0.159, 0.115, 10.02], [2.104, 2.542, 10.098], [-1.069, 1.472, 11.949], [-3.42, 2.928, 11.953], [-0.984, 4.226, 12.031], [1.268, 2.947, 12.371], [2.125, 1.531, 14.387], [-2.656, 1.55, 14.388], [-0.267, 0.162, 14.398], [-0.285, 2.916, 14.396], [-1.87, 2.936, 16.772], [0.524, 1.55, 16.726], [0.522, 4.313, 16.751], [2.909, 2.929, 16.732], [-3.447, 2.924, 19.082], [-1.057, 1.543, 19.03], [-1.058, 4.316, 19.079], [1.327, 2.923, 19.063]]}, "structure_relaxed_in_r2scan": {"lattice_angstrom": [[4.783, 2.761, 0.0], [-4.783, 2.761, 0.0], [-1.201, -2.135, 36.922]], "species": ["Pt", "Pt", "Pt", "Pt", "Ga", "Pt", "Pt", "Pt", "Ga", "Ga", "Ga", "N", "N", "N", "Ga", "Ga", "Ga", "N", "N", "N", "Ga", "Ga", "Ga", "N", "N", "N", "Ga", "Ga", "Ga", "N", "N", "N", "Ga", "Ga", "Ga", "N", "N", "N", "Ga", "Ga", "Ga", "N", "N", "N", "Ga", "Ga", "Ga", "N", "N", "N", "Ga", "Ga", "Ga", "N", "N", "N", "Ga", "Ga", "Pt", "Pt", "Pt", "Pt", "Ga", "Pt", "Pt", "Pt", "Pt", "Pt", "Pt", "Pt", "Pt", "Pt", "Pt", "Pt", "Pt"], "cartesian_positions_angstrom": [[3.181, 3.688, -15.528], [0.81, 5.049, -15.546], [0.767, 2.295, -15.554], [-1.598, 3.713, -15.552], [-3.203, 3.677, -13.42], [1.592, 3.432, -13.148], [4.179, 2.428, -13.136], [-1.032, 2.411, -13.148], [4.737, 2.741, -10.726], [1.59, 2.803, -10.734], [-1.564, 2.737, -10.733], [1.588, 0.92, -10.138], [-0.006, 3.68, -10.018], [3.182, 3.681, -10.009], [1.591, 0.92, -8.147], [-0.003, 3.68, -8.084], [3.185, 3.681, -8.081], [0.008, 0.004, -7.458], [-1.608, 2.767, -7.458], [1.59, 2.748, -7.458], [-1.601, 2.764, -5.51], [0.004, 0.002, -5.511], [1.592, 2.754, -5.51], [-3.19, 3.681, -4.859], [3.187, 3.681, -4.869], [-0.002, 3.681, -4.868], [-3.188, 3.682, -2.917], [3.188, 3.682, -2.917], [0.0, 3.682, -2.917], [-1.594, 2.761, -2.277], [0.0, 0.0, -2.277], [1.594, 2.761, -2.277], [-1.594, 2.761, -0.32], [0.0, 0.0, -0.32], [1.594, 2.761, -0.32], [-3.188, 3.682, 0.32], [3.188, 3.682, 0.32], [0.0, 3.682, 0.32], [-3.188, 3.682, 2.277], [3.188, 3.682, 2.277], [0.0, 3.682, 2.277], [-1.594, 2.761, 2.917], [0.0, 0.0, 2.917], [1.594, 2.761, 2.917], [-1.587, 2.766, 4.866], [0.003, -0.002, 4.866], [1.595, 2.766, 4.875], [-3.184, 3.677, 5.499], [3.199, 3.689, 5.502], [-0.001, 3.687, 5.527], [1.599, 0.937, 7.447], [3.185, 3.685, 7.454], [0.015, 3.682, 7.494], [1.605, 2.763, 8.035], [0.017, 0.015, 8.111], [-1.592, 2.759, 8.115], [-1.803, 2.87, 10.03], [-0.164, 0.121, 10.027], [2.08, 2.549, 10.091], [-1.045, 1.479, 11.946], [-3.406, 2.921, 11.96], [-0.964, 4.228, 12.027], [1.286, 2.934, 12.381], [2.164, 1.528, 14.393], [-2.618, 1.538, 14.385], [-0.228, 0.151, 14.387], [-0.248, 2.902, 14.404], [-1.851, 2.93, 16.751], [0.542, 1.542, 16.72], [0.541, 4.306, 16.724], [2.928, 2.926, 16.713], [-3.528, 2.925, 19.051], [-1.136, 1.546, 19.03], [-1.134, 4.315, 19.055], [1.254, 2.925, 19.04]]}}, {"contact_face": "(111)", "contact_strains_percent": [0.9, 0.9], "area_angstrom2": 61.6, "formula": "Ga71N63Pt52", "electron_barrier_eV": 0.72, "hole_barrier_eV": 2.43, "interface_energy_J_per_m2": 0.21, "rough_electron_barrier_at_the_opposite_face_eV": 1.78, "k_mesh": [4, 4, 1], "largest_force_eV_per_angstrom": 0.061, "relaxation_settled": true, "thickest_mixed_layer_angstrom": 2.3, "contact_atoms": 52, "contact_atoms_over_3.6_angstrom_from_the_semiconductors": 22, "structure_from_the_learned_potential": {"lattice_angstrom": [[6.377, 5.523, 0.0], [-7.971, 2.761, 0.0], [-5.986, -0.621, 38.961]], "species": ["Ga", "Pt", "Pt", "Pt", "Pt", "Pt", "Pt", "Pt", "Pt", "Pt", "Pt", "Pt", "Pt", "Pt", "Pt", "Pt", "Pt", "Pt", "Ga", "Ga", "Ga", "Ga", "Ga", "Ga", "Ga", "N", "N", "N", "N", "N", "N", "N", "Ga", "Ga", "Ga", "Ga", "Ga", "Ga", "Ga", "N", "N", "N", "N", "N", "N", "N", "Ga", "Ga", "Ga", "Ga", "Ga", "Ga", "Ga", "N", "N", "N", "N", "N", "N", "N", "Ga", "Ga", "Ga", "Ga", "Ga", "Ga", "Ga", "N", "N", "N", "N", "N", "N", "N", "Ga", "Ga", "Ga", "Ga", "Ga", "Ga", "Ga", "N", "N", "N", "N", "N", "N", "N", "Ga", "Ga", "Ga", "Ga", "Ga", "Ga", "Ga", "N", "N", "N", "N", "N", "N", "N", "Ga", "Ga", "Ga", "Ga", "Ga", "Ga", "Ga", "N", "N", "N", "N", "N", "N", "N", "Ga", "Ga", "Ga", "Ga", "Ga", "Ga", "Ga", "N", "N", "N", "N", "N", "N", "N", "Ga", "Ga", "Ga", "Ga", "Ga", "Ga", "Ga", "N", "N", "N", "N", "N", "N", "N", "Ga", "Ga", "Pt", "Ga", "Ga", "Ga", "Ga", "Pt", "Pt", "Pt", "Pt", "Pt", "Pt", "Pt", "Ga", "Pt", "Pt", "Pt", "Pt", "Pt", "Pt", "Pt", "Pt", "Pt", "Pt", "Pt", "Pt", "Pt", "Pt", "Pt", "Pt", "Pt", "Pt", "Pt", "Pt", "Pt", "Pt", "Pt", "Pt", "Pt", "Pt", "Pt"], "cartesian_positions_angstrom": [[-2.587, 1.635, -15.314], [-0.458, 3.452, -15.41], [-0.957, 6.252, -15.408], [-3.076, 4.352, -15.385], [1.731, 5.352, -15.379], [2.232, 2.558, -15.374], [4.345, 4.449, -15.371], [0.052, 0.74, -15.377], [-5.178, 2.552, -15.368], [0.094, 5.026, -13.134], [-2.567, 5.896, -13.12], [-1.989, 3.145, -13.104], [0.651, 2.256, -13.067], [-0.428, 7.761, -13.061], [2.735, 4.102, -13.053], [2.278, 6.866, -13.047], [-4.674, 4.082, -13.031], [4.907, 5.894, -13.037], [3.187, 5.523, -10.776], [-4.777, 2.763, -10.758], [-7.958, 2.756, -10.748], [1.598, 2.759, -10.744], [-3.195, 5.503, -10.722], [-0.007, 5.526, -10.707], [-1.58, 2.753, -10.689], [3.19, 3.678, -10.063], [-1.591, 0.907, -10.06], [1.594, 6.443, -10.064], [-6.372, 3.678, -10.056], [-1.599, 6.443, -10.051], [-3.186, 3.673, -10.04], [0.008, 3.679, -10.039], [1.597, 6.443, -8.105], [3.187, 3.68, -8.103], [-6.375, 3.678, -8.103], [-1.593, 0.911, -8.099], [-1.595, 6.441, -8.097], [-3.19, 3.678, -8.091], [0.005, 3.678, -8.09], [3.187, 5.519, -7.463], [-1.593, 2.754, -7.46], [-3.19, 5.521, -7.459], [0.002, 5.522, -7.461], [0.001, -0.003, -7.459], [1.598, 2.756, -7.458], [-4.784, 2.756, -7.457], [-4.782, 2.76, -5.508], [-3.188, 5.523, -5.509], [-1.593, 2.759, -5.509], [0.002, 5.522, -5.51], [0.001, -0.0, -5.509], [1.597, 2.76, -5.508], [3.189, 5.522, -5.511], [-6.377, 3.68, -4.868], [3.189, 3.681, -4.868], [-3.188, 3.68, -4.869], [-1.594, 6.442, -4.869], [-1.594, 0.918, -4.869], [0.0, 3.68, -4.87], [1.595, 6.441, -4.868], [-6.377, 3.682, -2.917], [3.188, 3.682, -2.917], [-3.188, 3.682, -2.917], [-1.594, 6.443, -2.917], [-1.594, 0.92, -2.917], [0.0, 3.682, -2.917], [1.594, 6.443, -2.917], [-4.783, 2.761, -2.277], [-3.188, 5.522, -2.277], [-1.594, 2.761, -2.277], [0.0, 5.522, -2.277], [0.0, 0.0, -2.277], [1.594, 2.761, -2.277], [3.188, 5.522, -2.277], [-4.783, 2.761, -0.32], [-3.188, 5.522, -0.32], [-1.594, 2.761, -0.32], [0.0, 5.522, -0.32], [0.0, 0.0, -0.32], [1.594, 2.761, -0.32], [3.188, 5.522, -0.32], [-6.377, 3.682, 0.32], [3.188, 3.682, 0.32], [-3.188, 3.682, 0.32], [-1.594, 6.443, 0.32], [-1.594, 0.92, 0.32], [0.0, 3.682, 0.32], [1.594, 6.443, 0.32], [-6.377, 3.682, 2.277], [3.188, 3.682, 2.277], [-3.188, 3.682, 2.277], [-1.594, 6.443, 2.277], [-1.594, 0.92, 2.277], [0.0, 3.682, 2.277], [1.594, 6.443, 2.277], [-4.783, 2.761, 2.917], [-3.188, 5.522, 2.917], [-1.594, 2.761, 2.917], [0.0, 5.522, 2.917], [0.0, 0.0, 2.917], [1.594, 2.761, 2.917], [3.188, 5.522, 2.917], [-4.782, 2.762, 4.858], [-3.189, 5.526, 4.866], [-1.59, 2.765, 4.861], [0.002, 5.523, 4.859], [0.002, 0.002, 4.864], [1.595, 2.767, 4.864], [3.189, 5.526, 4.864], [-6.373, 3.685, 5.507], [3.186, 3.686, 5.511], [-3.189, 3.678, 5.504], [-1.588, 6.442, 5.508], [-1.593, 0.925, 5.508], [-0.0, 3.687, 5.521], [1.59, 6.446, 5.512], [-3.19, 3.676, 7.442], [-6.371, 3.687, 7.446], [-1.597, 0.932, 7.449], [-1.577, 6.434, 7.449], [1.59, 6.446, 7.454], [0.003, 3.693, 7.468], [3.18, 3.69, 7.458], [-3.184, 5.518, 8.054], [-1.592, 8.284, 8.071], [3.184, 5.541, 8.094], [1.583, 2.755, 8.112], [-4.782, 2.76, 8.121], [-1.596, 2.774, 8.118], [0.016, 5.526, 8.158], [-3.204, 5.53, 9.978], [-1.593, 8.269, 9.988], [3.169, 5.537, 10.041], [-1.596, 2.79, 10.058], [-4.772, 2.747, 10.063], [1.585, 2.754, 10.062], [0.032, 5.546, 10.127], [3.173, 3.676, 10.554], [-1.571, 0.934, 10.637], [-1.605, 6.444, 10.647], [-6.388, 3.652, 10.69], [-3.201, 3.706, 10.702], [-0.003, 3.68, 10.75], [1.628, 6.475, 10.827], [-1.56, 0.806, 12.541], [-1.995, 6.413, 12.555], [3.501, 4.009, 12.586], [-6.443, 3.47, 12.585], [-3.297, 3.883, 12.625], [0.022, 3.609, 12.674], [1.808, 6.478, 12.847], [-1.622, 4.644, 14.222], [-0.322, 7.007, 14.228], [-2.607, 2.063, 14.291], [0.197, 1.747, 14.293], [1.298, 4.687, 14.418], [-4.901, 3.431, 14.466], [4.863, 5.0, 14.666], [3.14, 3.105, 14.841], [1.014, 2.904, 16.713], [-1.635, 3.747, 16.764], [-6.463, 2.898, 16.729], [-3.81, 1.946, 16.739], [-2.123, 6.479, 16.784], [0.454, 5.671, 16.764], [-1.1, 1.078, 16.776], [3.113, 4.776, 16.785], [-4.254, 4.667, 16.87], [-1.637, 8.083, 19.078], [3.67, 6.26, 19.07], [-3.751, 6.249, 19.096], [1.029, 7.17, 19.045], [1.559, 4.399, 19.052], [-5.911, 4.402, 19.08], [-1.11, 5.319, 19.09], [-0.582, 2.56, 19.079], [-3.227, 3.462, 19.11], [4.761, 5.002, 21.356], [2.08, 5.931, 21.336], [2.629, 3.176, 21.321], [-0.589, 6.841, 21.334], [-0.032, 4.089, 21.326], [0.488, 1.335, 21.32], [-2.682, 5.038, 21.36], [-2.172, 2.254, 21.359], [-4.828, 3.165, 21.335]]}, "structure_relaxed_in_r2scan": {"lattice_angstrom": [[6.377, 5.523, 0.0], [-7.971, 2.761, 0.0], [-5.973, -0.653, 38.948]], "species": ["Ga", "Pt", "Pt", "Pt", "Pt", "Pt", "Pt", "Pt", "Pt", "Pt", "Pt", "Pt", "Pt", "Pt", "Pt", "Pt", "Pt", "Pt", "Ga", "Ga", "Ga", "Ga", "Ga", "Ga", "Ga", "N", "N", "N", "N", "N", "N", "N", "Ga", "Ga", "Ga", "Ga", "Ga", "Ga", "Ga", "N", "N", "N", "N", "N", "N", "N", "Ga", "Ga", "Ga", "Ga", "Ga", "Ga", "Ga", "N", "N", "N", "N", "N", "N", "N", "Ga", "Ga", "Ga", "Ga", "Ga", "Ga", "Ga", "N", "N", "N", "N", "N", "N", "N", "Ga", "Ga", "Ga", "Ga", "Ga", "Ga", "Ga", "N", "N", "N", "N", "N", "N", "N", "Ga", "Ga", "Ga", "Ga", "Ga", "Ga", "Ga", "N", "N", "N", "N", "N", "N", "N", "Ga", "Ga", "Ga", "Ga", "Ga", "Ga", "Ga", "N", "N", "N", "N", "N", "N", "N", "Ga", "Ga", "Ga", "Ga", "Ga", "Ga", "Ga", "N", "N", "N", "N", "N", "N", "N", "Ga", "Ga", "Ga", "Ga", "Ga", "Ga", "Ga", "N", "N", "N", "N", "N", "N", "N", "Ga", "Ga", "Pt", "Ga", "Ga", "Ga", "Ga", "Pt", "Pt", "Pt", "Pt", "Pt", "Pt", "Pt", "Ga", "Pt", "Pt", "Pt", "Pt", "Pt", "Pt", "Pt", "Pt", "Pt", "Pt", "Pt", "Pt", "Pt", "Pt", "Pt", "Pt", "Pt", "Pt", "Pt", "Pt", "Pt", "Pt", "Pt", "Pt", "Pt", "Pt", "Pt"], "cartesian_positions_angstrom": [[-2.593, 1.649, -15.371], [-0.459, 3.493, -15.411], [-0.996, 6.271, -15.423], [-3.097, 4.358, -15.39], [1.707, 5.366, -15.391], [2.231, 2.594, -15.369], [4.332, 4.467, -15.38], [0.028, 0.768, -15.382], [-5.216, 2.572, -15.361], [0.062, 5.078, -13.146], [-2.613, 5.906, -13.126], [-2.004, 3.145, -13.122], [0.638, 2.285, -13.082], [-0.484, 7.796, -13.088], [2.713, 4.128, -13.044], [2.254, 6.888, -13.065], [-4.692, 4.082, -13.023], [4.859, 5.923, -13.045], [3.187, 5.516, -10.789], [-4.771, 2.777, -10.77], [-7.935, 2.745, -10.761], [1.598, 2.751, -10.757], [-3.186, 5.506, -10.714], [0.002, 5.512, -10.704], [-1.578, 2.756, -10.697], [3.193, 3.675, -10.058], [-1.58, 0.902, -10.077], [1.601, 6.448, -10.072], [-6.365, 3.678, -10.045], [-1.586, 6.44, -10.044], [-3.179, 3.676, -10.033], [0.012, 3.672, -10.033], [1.603, 6.446, -8.113], [3.189, 3.679, -8.105], [-6.371, 3.678, -8.102], [-1.587, 0.908, -8.112], [-1.589, 6.442, -8.095], [-3.186, 3.678, -8.09], [0.009, 3.675, -8.09], [3.192, 5.52, -7.466], [-1.59, 2.75, -7.46], [-3.185, 5.522, -7.456], [0.009, 5.521, -7.46], [0.005, -0.002, -7.457], [1.602, 2.756, -7.453], [-4.779, 2.756, -7.454], [-4.781, 2.758, -5.507], [-3.186, 5.522, -5.507], [-1.592, 2.756, -5.509], [0.004, 5.521, -5.509], [0.002, -0.001, -5.508], [1.598, 2.758, -5.506], [3.191, 5.521, -5.513], [-6.375, 3.679, -4.865], [3.191, 3.682, -4.866], [-3.186, 3.68, -4.867], [-1.591, 6.442, -4.867], [-1.593, 0.917, -4.866], [0.002, 3.68, -4.868], [1.598, 6.44, -4.866], [-6.377, 3.682, -2.917], [3.188, 3.682, -2.917], [-3.188, 3.682, -2.917], [-1.594, 6.443, -2.917], [-1.594, 0.92, -2.917], [0.0, 3.682, -2.917], [1.594, 6.443, -2.917], [-4.783, 2.761, -2.277], [-3.188, 5.522, -2.277], [-1.594, 2.761, -2.277], [0.0, 5.522, -2.277], [0.0, 0.0, -2.277], [1.594, 2.761, -2.277], [3.188, 5.522, -2.277], [-4.783, 2.761, -0.32], [-3.188, 5.522, -0.32], [-1.594, 2.761, -0.32], [0.0, 5.522, -0.32], [0.0, 0.0, -0.32], [1.594, 2.761, -0.32], [3.188, 5.522, -0.32], [-6.377, 3.682, 0.32], [3.188, 3.682, 0.32], [-3.188, 3.682, 0.32], [-1.594, 6.443, 0.32], [-1.594, 0.92, 0.32], [0.0, 3.682, 0.32], [1.594, 6.443, 0.32], [-6.377, 3.682, 2.277], [3.188, 3.682, 2.277], [-3.188, 3.682, 2.277], [-1.594, 6.443, 2.277], [-1.594, 0.92, 2.277], [0.0, 3.682, 2.277], [1.594, 6.443, 2.277], [-4.783, 2.761, 2.917], [-3.188, 5.522, 2.917], [-1.594, 2.761, 2.917], [0.0, 5.522, 2.917], [0.0, 0.0, 2.917], [1.594, 2.761, 2.917], [3.188, 5.522, 2.917], [-4.782, 2.758, 4.86], [-3.188, 5.521, 4.869], [-1.59, 2.761, 4.863], [0.003, 5.519, 4.861], [0.003, -0.002, 4.866], [1.594, 2.764, 4.867], [3.189, 5.523, 4.866], [-6.371, 3.682, 5.506], [3.187, 3.684, 5.512], [-3.188, 3.674, 5.503], [-1.586, 6.439, 5.508], [-1.592, 0.922, 5.509], [-0.0, 3.684, 5.522], [1.592, 6.442, 5.512], [-3.187, 3.669, 7.445], [-6.369, 3.681, 7.448], [-1.595, 0.928, 7.456], [-1.574, 6.428, 7.454], [1.592, 6.44, 7.459], [0.002, 3.687, 7.474], [3.182, 3.686, 7.464], [-3.18, 5.511, 8.047], [-1.59, 8.278, 8.069], [3.188, 5.538, 8.098], [1.584, 2.748, 8.105], [-4.78, 2.755, 8.116], [-1.594, 2.768, 8.124], [0.019, 5.521, 8.159], [-3.201, 5.52, 9.976], [-1.59, 8.26, 9.992], [3.172, 5.526, 10.054], [-1.597, 2.783, 10.075], [-4.768, 2.737, 10.064], [1.591, 2.747, 10.062], [0.031, 5.537, 10.14], [3.182, 3.67, 10.536], [-1.566, 0.924, 10.646], [-1.608, 6.436, 10.644], [-6.38, 3.644, 10.688], [-3.203, 3.701, 10.706], [0.005, 3.67, 10.753], [1.629, 6.465, 10.828], [-1.552, 0.779, 12.552], [-2.021, 6.41, 12.555], [3.477, 3.945, 12.596], [-6.427, 3.466, 12.59], [-3.327, 3.904, 12.634], [0.062, 3.587, 12.682], [1.815, 6.454, 12.858], [-1.597, 4.625, 14.177], [-0.333, 6.991, 14.2], [-2.623, 2.053, 14.256], [0.239, 1.745, 14.301], [1.279, 4.682, 14.438], [-4.91, 3.449, 14.482], [4.876, 5.05, 14.681], [3.17, 3.149, 14.875], [0.985, 2.958, 16.713], [-1.667, 3.754, 16.718], [-6.469, 2.925, 16.716], [-3.813, 1.971, 16.733], [-2.146, 6.502, 16.791], [0.428, 5.717, 16.748], [-1.092, 1.093, 16.795], [3.091, 4.81, 16.792], [-4.266, 4.679, 16.878], [-1.64, 8.081, 19.055], [3.669, 6.273, 19.065], [-3.763, 6.271, 19.087], [1.007, 7.199, 19.041], [1.549, 4.437, 19.034], [-5.915, 4.421, 19.05], [-1.117, 5.313, 19.048], [-0.579, 2.572, 19.05], [-3.22, 3.478, 19.087], [4.743, 4.999, 21.346], [2.074, 5.938, 21.328], [2.608, 3.179, 21.302], [-0.602, 6.842, 21.314], [-0.032, 4.093, 21.285], [0.483, 1.326, 21.291], [-2.687, 5.035, 21.341], [-2.158, 2.256, 21.336], [-4.825, 3.174, 21.302]]}}], "notes_on_the_results": {"notes": ["in all of its cells the two crystals have mixed, so the interface isn't abrupt: the barrier there is that of the mixed layer found, and not of the contact's own crystal and face, and the interface energy includes the heat of that reaction, as far as this thin cell and short search let it go", "the search could add or remove atoms at the chemical potentials given, as if from a reservoir, and the interface energy includes what that gained; had the two crystals been their only source, with pure elements left over, the same cells would give 0.70 J/m², or less if those elements reacted in turn"]}, "run_times": ["structure search with the learned potential PET-MAD, 5 runs (75 to 186 atoms): 374 to 582 s each on 16 vCPUs (AMD EPYC, Intel Xeon).", "r²SCAN relaxation in our DFT code, 2 runs (75 to 186 atoms): 130 to 331 s each on 16 vCPUs (AMD EPYC).", "r²SCAN single point in our DFT code (75 atoms): 274 s on 16 vCPUs (Intel Xeon).", "r²SCAN single point in our DFT code (186 atoms): 312 s on 16 vCPUs (AMD EPYC)."]}